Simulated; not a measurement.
{"formula": "BaPdGa2Ge", "space_group": "I4mm", "property": "orbital make-up of the electronic states", "method": {"name": "r²SCAN, with Löwdin's projections of the states", "program": "our DFT code", "known_error": "In our tests on 61 crystals, our DFT code and VASP agreed within 0.05 eV on a centre and 1 point on a share nine times in ten, but another choice of orbitals often changes a share by 10 to 60% of itself, and typically moves a centre by 0.1 eV, or by 0.3 for an early metal's d and 0.7 for a metal's p."}, "notes": ["Our DFT code projects the states on free atoms' orbitals, made orthogonal by Löwdin's method, and our own script averages over energy, so counts and shares are approximate.", "A shell's centre is the mean energy of the middle 80% of its filled states, over all its element's atoms, and its marks are the means around their 10% and 90% points. Its count includes its share of the bonds, so a formally empty shell has one too.", "Energies are from the Fermi level, and states are counted down to −12 eV, or −17 for Ba 5p, Ga 4s, Ga 4p, Ge 4s and Ge 4p. A shell may have gaps between its marks, so its centre is a mean and needn't be a level. Weight in a distant band can pull a mark far out, and the centre too.", "Densities of states are of both spins, and are converged to about 5%, except beside narrow peaks and in dips. Those at the Fermi level are averaged over about 0.1 eV, so beside a steep edge they take in its tail.", "The rest of the states lies in shells that aren't named, such as most elements' outer s, or in no orbital, as between the atoms. Most metals' empty p shells aren't projected on, so their neighbours' counts and shares take in part of that weight.", "The empty d shell of Ba is projected on for the shares, and not for the counts.", "The d shell of Ba is wide enough to take in part of the neighbours' states, so its weight at the Fermi level can be too high.", "These states are calculated without spin–orbit coupling, which would split Ba 5p."], "values": {"filled_shells": {"Ba 5p": {"electrons_per_atom": 5.9, "centre_eV": -13.35, "lower_mark_eV": -13.6, "upper_mark_eV": -11.9}, "Pd 4d": {"electrons_per_atom": 9.3, "centre_eV": -3.27, "lower_mark_eV": -4.5, "upper_mark_eV": -2.0}, "Ga 4s": {"electrons_per_atom": 1.3, "centre_eV": -5.94, "lower_mark_eV": -9.3, "upper_mark_eV": -1.3}, "Ga 4p": {"electrons_per_atom": 2.1, "centre_eV": -3.24, "lower_mark_eV": -9.2, "upper_mark_eV": -0.6}, "Ge 4s": {"electrons_per_atom": 1.5, "centre_eV": -8.16, "lower_mark_eV": -10.3, "upper_mark_eV": -3.9}, "Ge 4p": {"electrons_per_atom": 3.1, "centre_eV": -2.64, "lower_mark_eV": -7.2, "upper_mark_eV": -0.6}}, "states_at_the_fermi_level_per_eV_per_atom": 0.4, "mean_states_per_eV_per_atom_in_ranges_from_the_fermi_level": {"−1.5 to 0 eV": 0.46, "−0.3 to 0 eV": 0.41, "0 to 0.3 eV": 0.42, "0 to 1.5 eV": 0.32}, "shares_at_the_fermi_level_percent": {"Ga 4p": 32, "Ge 4p": 21, "Ba 5d": 18, "Pd 4d": 11, "Ga 4s": 10, "Ge 4s": 1, "the rest": 7}, "states_at_the_fermi_level_per_eV_per_atom_of_its_element": {"Ba 5d": 0.37, "Pd 4d": 0.22, "Ga 4s": 0.1, "Ga 4p": 0.32, "Ge 4s": 0.024, "Ge 4p": 0.42}}, "structure": {"cell": {"a": 4.451, "c": 11.025}, "sites": [["Ba", "2a", 0, 0, 0], ["Pd", "2a", 0, 0, 0.3632], ["Ga", "4b", 0, 0.5, 0.2498], ["Ge", "2a", 0, 0, 0.6031]], "relaxed_in": "r²SCAN", "starting_structure": "a calculated one, made by putting other elements into a structure from the Materials Project or the Crystallography Open Database and relaxing it with the learned potential PET-OMat"}, "ground_state": {"method": "r²SCAN", "program": "our DFT code", "energy_above_hull_meV_per_atom": 19, "magnetic_order": "none"}, "notes_on_the_results": {"notes": ["Within 1.5 eV of the Fermi level the density of states, per eV and atom and averaged over about 0.1 eV, is highest (0.62) at −1.15 eV. Within 1.5 eV of the Fermi level it is lowest (0.19) at +1.30 eV."]}, "run_times": {"this_property": ["Our DFT code, r²SCAN single point with density of states, 2 runs (5 atoms, 9×9×9 k-mesh, 16×16×16 k-mesh for the density of states): 61 to 69 s each on 4 vCPUs (AMD EPYC).", "Of these, the runs added for the analysis of the shells (methods run: r²SCAN) used 4.1 vCPU-minutes.", "Of these, the runs added for the analysis of the Fermi level (methods run: r²SCAN) used 4.6 vCPU-minutes.", "A calculation may also rest on runs that weren't added for it."]}}